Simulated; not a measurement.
{"formula": "CrFe2Ir3", "space_group": "Cmmm", "property": "plasma frequency and Fermi velocity", "method": {"name": "r²SCAN", "program": "The DFT code and BoltzTraP2 26.3.1", "known_error": "In our tests on 28 metals, its plasma frequencies missed the measured ones by 13% in the median and were mostly too high, most of all in the magnets Fe and FeSn, at 1.7 and 2.6 times the measured."}, "notes": ["BoltzTraP2 interpolated the bands from 5416 irreducible k-points. The sums over the Fermi surface are at 300 K, without spin–orbit coupling. The plasma frequency is Drude's, unscreened. All electrons are taken to have one mean free path λ, which isn't calculated. Correlations that make electrons heavier are left out.", "These are the figures of the magnetic order that is given, and can change much with that order.", "The remaining notes are on the crystal's structure and ground state.", "r²SCAN puts the magnetic metals Cr, Fe and Co too low in energy beside many of their compounds, so one that has been made can seem unstable, most of all where that element is among its competing phases.", "r²SCAN can give a metal moments that are too large, or that the real one lacks, and can choose the wrong order."], "structure": {"cell": {"a": 3.873, "b": 11.639, "c": 7.116}, "sites": [["Cr", "4i", 0, 0.3344, 0], ["Fe", "2a", 0, 0, 0], ["Fe", "2d", 0, 0, 0.5], ["Fe", "4j", 0, 0.3334, 0.5], ["Ir", "4l", 0, 0.5, 0.2524], ["Ir", "8n", 0, 0.1665, 0.2557]], "relaxed_in": "r²SCAN", "starting_structure": "a calculated one from the Alexandria database"}, "values": {"plasma_frequency_eV": 2.98, "rms_fermi_velocity_1e5_m_per_s": 2.9, "resistivity_times_mean_free_path_1e-16_ohm_m2": 17.5, "lowest_plasma_frequency_eV": 2.5, "highest_plasma_frequency_eV": 3.33, "resistivity_times_mean_free_path_along_best_axis_1e-16_ohm_m2": 14.2, "resistivity_times_mean_free_path_along_worst_axis_1e-16_ohm_m2": 25.6}, "ground_state": {"method": "r²SCAN", "program": "dft", "energy_above_hull_meV_per_atom": 23, "magnetic_order": "antiferromagnetic"}, "notes_on_the_results": {"notes": ["The plasma frequency is 3.33 eV along a, 3.04 along c and 2.50 along b, with a root mean square of 2.98. On their own k-mesh, these sums have 0.54 states per eV and atom at the Fermi level.", "The resistivity times λ is 14.2 × 10⁻¹⁶ Ω m² along a, 16.1 along c and 25.6 along b, with a harmonic mean of 17.5."]}, "run_times": {"this_property": ["r²SCAN single point with band energies, 48 runs (24 atoms, 270 k-points, spin-polarised): from 52 s (bands at 189 k-points) to 4.2 min (bands at 246 k-points) on 16 vCPUs, summing to 1.7 h.", "BoltzTraP2, band interpolation and Boltzmann transport, 5 runs (24 atoms): from 5 s (34 bands, 50 irreducible k-points) to 27 s (36 bands, 1,938 irreducible k-points) on 4 vCPUs (Intel Xeon), summing to 53 s.", "BoltzTraP2, band interpolation and Boltzmann transport (24 atoms, 36 bands, 5,416 irreducible k-points): 2.0 min on 32 vCPUs (AMD EPYC).", "Together these used 29 vCPU-hours."]}}